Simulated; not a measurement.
{"formula": "ScCo3Al2", "space_group": "P-3m1", "property": "altermagnetism and spin splitting", "method": {"name": "r²SCAN", "program": "dft", "known_error": "Its classing of a given order agreed with a second analysis for all 137 antiferromagnets in our tests, so it is as sure as the calculated order and structure."}, "notes": ["In the calculated order, spins are opposed in 1/3 of the Co2–Co2 pairs at 2.86 Å and in 1/3 of the Co1–Co2 pairs at 2.90 Å. An element's sites are numbered as they come in the structure. The real crystal's pattern can be another.", "The remaining notes are on the crystal's structure and ground state.", "r²SCAN puts the magnetic metals Cr, Fe and Co too low in energy beside many of their compounds, so one that has been made can seem unstable, most of all where that element is among its competing phases."], "caution": "The crystal's structure or ground state is in some doubt; see the notes after the results.", "structure": {"cell": {"a": 4.137, "c": 10.18}, "sites": [["Sc", "2d", "1/3", "2/3", 0.1695], ["Co", "2c", 0, 0, 0.2613], ["Co", "2d", "1/3", "2/3", 0.4231], ["Co", "2d", "1/3", "2/3", 0.9145], ["Al", "1a", 0, 0, 0], ["Al", "1b", 0, 0, 0.5], ["Al", "2d", "1/3", "2/3", 0.6616]], "relaxed_in": "r²SCAN", "starting_structure": "a calculated one from the Alexandria database"}, "values": {"is_altermagnet": false, "largest_spin_moment_within_a_sphere_μB": 0.76}, "ground_state": {"method": "r²SCAN", "program": "dft", "energy_above_hull_meV_per_atom": 21, "magnetic_order": "antiferromagnetic"}, "notes_on_the_results": {"notes": ["It isn't an altermagnet, since a translation takes one spin's atoms to the other's, which makes the two spins' bands the same at every k-point. None of the orders that were searched is one.", "The remaining notes are on the crystal's structure and ground state.", "Only some starts reach its moments, and DFT often gives such a metal moments that the real one lacks, so this one's may not be real.", "In its magnetic order, a distortion strains the crystal by up to 1.0%, which is averaged out in the structure that is given."]}}